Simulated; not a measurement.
{"material": "amorphous As₃₇Se₆₃", "family": "infrared chalcogenide glasses", "design": {"base": "Se", "second": "As", "second_percent": 37, "third": null, "third_percent": 0, "fourth": null, "fourth_percent": 0}, "nominal_atomic_percent": {"As": 37.0, "Se": 63.0}, "method": "One cell of this glass, which learned potentials quenched from the melt and DFT then relaxed. One cell's values scatter about the glass's. The melts were cooled under a load, which was chosen to bring six trial glasses near their measured densities. So fast a quench leaves more disorder than a real glass has, and the composition may really crystallise or unmix. VASP then calculated the cells in r²SCAN+rVV10 at one k-point, without spin. A cell counts as relaxed if no force is over 0.15 eV/Å. A learned potential proposes how the ions follow a strain or a field, and directions in which it slides are pinned. That can leave one cell's modulus a fifth too high. The moduli are Voigt's averages, an upper bound. Neighbours are counted within 0.4 Å of the sum of their covalent radii but not across four-membered rings, and their means are over the atoms. The mean bond length averages each kind of bond's median. The formation energy is from the elements' crystals and molecules, whose runs had their own cutoff and k-meshes, with no correction. The electrons' responses are plain r²SCAN's. The spectrum is of independent electrons on a finer mesh, with the empty bands raised by HSE06's shift. Tauc's line is fitted where α is 100,000 to 400,000 per cm. The index is at 1550 nm, from that spectrum alone. The index leaves out the defects' absorption, below the Tauc gap or under 0.25 eV in r²SCAN. A nearly gapless cell's index can be a fifth from the others'.", "check_against_measurements": {"summary": "Against measurements on chalcogenide films and glasses, this method's mean error, and its root-mean-square error in a change, were: density 3% low and 4% (32 cases, and 1 with no value); Young's modulus 14% low and 20% (32 cases); index 7% high and 11% (18 cases); dielectric constant κ 4% high and 24% (8 cases, and 2 with no value); Tauc gap 22% low and 29% (27 cases). Over amorphous materials of all sorts, they were 1% high and 2% for 50 bond lengths, and 1% high and 13% for 53 coordination numbers. Between like materials the Tauc gap did no better than predicting no change. There were too few cases to judge dielectric constant κ. No formation energy or thermal conductivity was compared.", "properties": {"density": {"bar": "met", "least_change_taken_as_resolved": "10%"}, "Young's modulus": {"bar": "missed, with an error in a change of 20%, against a bar of 13% and 44% for predicting no change", "least_change_taken_as_resolved": "22%"}, "refractive index": {"bar": "missed, with an error in a change of 11%, against a bar of 3.5% and 22% for predicting no change", "least_change_taken_as_resolved": "13%"}, "mean bond length": {"bar": "missed, with an error in a change of 2.7% among films, against a bar of 2% and 22% for predicting no change", "least_change_taken_as_resolved": "4%"}, "mean coordination number": {"bar": "missed, with an error in a change of 13% (15% among films), against a bar of 10% and 69% for predicting no change", "least_change_taken_as_resolved": "17%"}}, "failed": {"Tauc gap, between like materials": "an error in a change of 29%, against a bar of 9% and 24% for predicting no change"}}, "atoms_in_the_cell": {"As": 36, "Se": 62}, "density_g_per_cm3": 4.416, "youngs_modulus_gpa": 14.312, "mean_coordination": 2.367, "mean_bond_length_angstrom": 2.426, "formation_energy_ev_per_atom": -0.03, "bulk_modulus_gpa": 12.476, "shear_modulus_gpa": 5.468, "failures": [], "structure_from_the_learned_potential": {"cubic_cell_side_angstrom": 14.182, "positions_angstrom": {"As": [[0.492, 11.773, 6.786], [7.081, 1.123, 12.987], [7.356, 4.439, 8.603], [12.317, 5.049, 11.987], [6.662, 9.819, 8.712], [11.036, 7.062, 4.091], [4.059, 7.008, 8.255], [9.42, 3.582, 2.793], [1.643, 9.675, 13.375], [4.651, 8.473, 12.757], [9.416, 8.641, 6.877], [2.383, 5.697, 10.83], [8.723, 4.013, 11.712], [1.095, 3.233, 6.328], [1.138, 13.817, 9.077], [10.869, 10.994, 13.818], [7.797, 13.297, 10.402], [4.141, 12.579, 6.597], [3.375, 12.628, 12.43], [2.265, 14.11, 4.214], [12.963, 3.912, 8.498], [3.241, 2.598, 1.734], [0.228, 4.276, 0.996], [5.505, 13.372, 9.293], [10.557, 11.028, 8.873], [6.422, 4.89, 4.846], [7.253, 11.396, 5.562], [2.565, 5.496, 3.9], [4.956, 13.258, 1.194], [13.111, 1.841, 13.249], [7.444, 9.794, 0.218], [13.562, 11.774, 11.667], [12.845, 14.173, 2.591], [0.353, 9.229, 4.511], [8.654, 1.589, 7.693], [11.102, 13.785, 5.287]], "Se": [[11.344, 4.702, 3.79], [4.469, 8.488, 1.003], [12.871, 5.935, 9.799], [12.219, 3.3, 0.82], [3.524, 6.326, 12.877], [0.494, 7.524, 13.689], [13.855, 9.462, 6.831], [10.683, 10.726, 6.48], [4.202, 4.739, 2.31], [10.044, 5.858, 12.438], [9.854, 8.727, 9.25], [9.115, 10.827, 2.756], [7.633, 6.595, 3.637], [7.036, 7.985, 12.867], [8.685, 11.276, 12.932], [5.573, 12.113, 13.286], [6.369, 2.43, 7.669], [4.128, 4.858, 9.338], [9.597, 3.793, 7.878], [0.537, 13.884, 11.451], [6.472, 0.973, 1.113], [1.846, 11.49, 8.775], [13.716, 5.091, 6.518], [6.885, 6.096, 6.927], [12.521, 8.036, 0.239], [11.031, 6.939, 6.505], [1.022, 2.961, 8.763], [5.186, 11.114, 10.103], [4.022, 0.246, 10.841], [5.601, 2.826, 11.997], [2.16, 7.745, 9.614], [1.007, 3.1, 13.213], [5.583, 9.881, 6.487], [3.198, 11.875, 4.439], [8.586, 12.334, 8.33], [12.542, 12.248, 4.079], [7.927, 3.014, 4.563], [6.783, 10.915, 3.249], [6.178, 13.571, 5.729], [9.242, 8.796, 1.517], [3.868, 7.495, 4.247], [0.042, 11.339, 13.964], [9.339, 13.939, 3.621], [12.428, 1.456, 4.456], [11.508, 9.045, 12.52], [11.478, 12.784, 12.264], [13.467, 7.222, 3.656], [2.696, 0.418, 6.547], [13.154, 13.225, 8.051], [2.774, 10.11, 1.26], [5.867, 7.759, 9.692], [2.226, 8.316, 5.748], [2.908, 14.041, 0.111], [8.974, 2.454, 13.586], [1.058, 2.776, 2.756], [10.635, 14.081, 1.638], [4.205, 1.163, 3.456], [11.97, 2.767, 11.317], [3.2, 4.392, 5.977], [8.951, 1.166, 10.048], [6.638, 4.854, 12.578], [8.129, 5.299, 1.747]]}}, "structure_relaxed_by_dft": {"cubic_cell_side_angstrom": 14.187, "positions_angstrom": {"As": [[0.452, 11.655, 6.818], [6.899, 1.203, 12.846], [7.413, 4.46, 8.43], [12.454, 4.925, 12.049], [6.65, 9.867, 8.804], [11.137, 7.15, 3.991], [4.025, 7.092, 8.275], [9.331, 3.756, 2.485], [1.652, 9.598, 13.421], [4.721, 8.553, 12.758], [9.419, 8.646, 6.712], [2.386, 5.743, 10.866], [8.815, 4.104, 11.644], [1.152, 3.14, 6.348], [1.183, 13.774, 9.102], [10.878, 11.065, 13.959], [7.851, 13.433, 10.494], [4.247, 12.552, 6.715], [3.358, 12.651, 12.456], [2.348, 14.09, 4.362], [12.924, 3.768, 8.54], [3.256, 2.536, 1.758], [0.173, 4.224, 1.173], [5.563, 13.401, 9.393], [10.471, 10.887, 9.04], [6.417, 4.916, 4.771], [7.309, 11.387, 5.598], [2.612, 5.457, 3.854], [4.993, 13.31, 1.218], [13.413, 1.727, 13.32], [7.473, 9.841, 0.298], [13.538, 11.811, 11.826], [12.609, 0.052, 2.417], [0.323, 9.226, 4.548], [8.581, 1.549, 7.506], [11.073, 13.777, 5.244]], "Se": [[11.304, 4.8, 3.533], [4.569, 8.461, 1.01], [12.763, 5.813, 9.823], [12.287, 3.045, 0.879], [3.576, 6.398, 12.875], [0.387, 7.475, 13.562], [13.82, 9.36, 6.864], [10.706, 10.761, 6.654], [4.268, 4.673, 2.286], [10.236, 5.662, 12.766], [9.668, 8.568, 9.122], [9.144, 10.817, 2.909], [7.497, 6.699, 3.547], [7.121, 8.12, 12.843], [8.707, 11.443, 13.098], [5.561, 12.153, 13.311], [6.338, 2.502, 7.435], [4.087, 4.921, 9.307], [9.59, 3.748, 7.594], [0.632, 13.839, 11.517], [6.381, 1.125, 1.012], [1.902, 11.431, 8.73], [13.568, 4.826, 6.447], [6.915, 6.185, 6.845], [12.474, 8.055, 0.2], [11.073, 6.965, 6.41], [1.014, 2.896, 8.783], [5.163, 11.145, 10.196], [3.986, 0.289, 10.875], [5.585, 3.006, 11.821], [2.102, 7.765, 9.633], [1.156, 3.212, 13.371], [5.597, 9.901, 6.555], [3.275, 11.854, 4.569], [8.59, 12.327, 8.465], [12.46, 12.302, 3.945], [7.975, 3.102, 4.321], [6.781, 10.906, 3.306], [6.273, 13.582, 5.793], [9.264, 8.82, 1.598], [3.874, 7.5, 4.202], [0.08, 11.266, 14.077], [9.179, 13.918, 3.702], [12.267, 1.492, 4.301], [11.372, 9.133, 12.575], [11.588, 12.978, 12.555], [13.563, 7.146, 3.688], [2.864, 0.445, 6.651], [13.192, 13.183, 8.111], [2.758, 9.955, 1.337], [5.858, 7.767, 9.714], [2.236, 8.299, 5.708], [2.856, 13.966, 0.211], [8.937, 2.338, 13.334], [1.114, 2.714, 2.876], [10.314, 14.134, 1.632], [4.266, 1.086, 3.464], [12.207, 2.606, 11.402], [3.183, 4.443, 5.989], [8.911, 1.304, 9.887], [6.714, 4.959, 12.479], [7.945, 5.49, 1.592]]}}, "run_times": ["melt and quench on a learned NEP in LAMMPS, and an anneal on PET-MAD-S 1.6, 6 runs (98 to 102 atoms): 1,052 to 1,297 s each on 4 vCPUs (AMD EPYC).", "r²SCAN+rVV10 relaxation in VASP, 6 runs (98 to 102 atoms): 506 to 2,327 s each on 16 vCPUs (AMD EPYC, Intel Xeon).", "r²SCAN response to a field in VASP, 4 runs (98 to 102 atoms): 880 to 3,497 s each on 16 vCPUs (AMD EPYC, Intel Xeon).", "r²SCAN+rVV10 force constants in VASP, 4 runs (98 to 102 atoms): 329 to 650 s each on 16 vCPUs (AMD EPYC, Intel Xeon).", "r²SCAN+rVV10 elastic constants in VASP, 6 runs (98 to 102 atoms): 625 to 1,636 s each on 16 vCPUs (AMD EPYC, Intel Xeon).", "HSE06 levels in VASP, 4 runs (98 to 102 atoms): 134 to 253 s each on 16 vCPUs (AMD EPYC, Intel Xeon).", "r²SCAN optical spectrum in VASP, 4 runs (98 to 102 atoms): 383 to 492 s each on 16 vCPUs (AMD EPYC, Intel Xeon)."]}